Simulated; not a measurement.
{"layers_of": "C", "formula": "C", "series": "Only the coverage changes.", "face": "ZrSi₂(021)", "about": "Part of a network of reactions for the thermal atomic layer deposition of ZrSi2 on itself. The slab was cut from the crystal at rev-vdW-DF2's lattice (a = 3.698, b = 14.789, c = 3.674 Å), and is 8.9 Å thick, with its lowest 56% of atoms held and Si outermost. In rev-vdW-DF2 it had the lowest surface energy, by only 2.8%, of 36 endings of 9 low-index faces that aren't polar, each in its smallest cell, at chemical potentials midway between those of the film's equilibria with its two neighbouring solids. In rev-vdW-DF2's tests of this slab with Cl, CO and an adatom, a finer k-mesh than the energies' moved an energy of adsorption by up to 0.02 eV (1.3%), a wider cell (where the site was the same) by 0.03 eV (2.3%), and more held layers by 0.10 eV (7.1%), where the percentages are of those energies' mean size. By rev-vdW-DF2's static energies this ending would take up more Si even at the film's Si-poor limit, so a lone fragment here binds to a face that would probably be partly covered.", "method": "Plane-wave PAW DFT in our DFT code. rev-vdW-DF2 made the structures and vibrations, from starts that learned potentials proposed, and r²SCAN+rVV10, optB88-vdW and RPBE are single points on those structures. optB88-vdW is close kin to rev-vdW-DF2, so their agreement shows little. RPBE has no dispersion, so it binds large fragments too weakly, to the slab and to each other. A star marks what is adsorbed. Energies are electronic, with no zero-point energy unless they say so. PET-MAD ran with D3 dispersion. The slab is Zr18Si36, with its lowest 30 atoms held, in a cell of 0.92 nm² by 22.5 Å, with a dipole correction. Its k-mesh is 2×2 shifted for structures and 3×3 for energies, which are extrapolated from a Gaussian smearing of 0.2 eV. Each energy had a search for lower electronic states. rev-vdW-DF2's also tested for a magnet, and the other methods have spin only where it found one. Each layer is the lowest that was found with every copy whole and touching the slab, and with no atom of the slab over about 1.8 Å from its site. It has to repeat with the cell, so an order that doesn't fit is missed. Copies may not come within bonding distance, of about 1.25 single bonds, except by metal, Si or B atoms, or as bare P. Nothing here tests a layer against breaking up, or against a compound of the film.", "known_errors": ["Against 9 binding energies of H, O and small molecules on Ru, Rh and Ir, derived from measurements, the mean absolute error was 0.33 eV (29% of the mean size) in rev-vdW-DF2, 0.49 (43%) in r²SCAN+rVV10, 0.33 (29%) in optB88-vdW and 0.29 (25%) in RPBE. In rev-vdW-DF2, all of them were too strong. RPBE's error is mostly that of NH₃ and two alkanes, which it binds too weakly or not at all. In rev-vdW-DF2, 7 differences between them of over 0.2 eV (0.61 on average) were 25% off, and 100% had the right sign. So rev-vdW-DF2 missed our pass mark (0.2 eV and 25%, with differences under 50% off and 85% right in sign). Trends between faces are barely tested. No measured case had a halogen, a precursor or a large ligand, or was on Mo or a compound.", "Against the 7 densest layers seen in vacuum on Ru and Rh, the mean absolute error was 0.10 of a layer (17% of the mean size) in rev-vdW-DF2, 0.14 (23%) in r²SCAN+rVV10, 0.10 (17%) in optB88-vdW and 0.08 (14%) in RPBE. Ours end where one more molecule binds by under 30 kT, partly at assumed temperatures, and Cl's and Br's were 56% and 31% too dense in rev-vdW-DF2, though slow sticking may limit the measured ones. Against 2 measured falls of binding with coverage on Ru, the mean absolute error was 0.18 eV (41% of the mean size) in rev-vdW-DF2, 0.15 (34%) in r²SCAN+rVV10, 0.18 (40%) in optB88-vdW and 0.07 (16%) in RPBE. So rev-vdW-DF2 met our pass mark (20% in the layers, and 0.2 eV and 50% in the falls). No measured case was of a large ligand, or on Mo or a compound.", "For 42 random fragments and faces, a search twice as long from another seed differed by 0.010 eV a copy on average over 216 counts (4% of their mean change with coverage), and 0.24 at worst, where no atom of the slab had moved by over 0.8 Å. Where one had, it was 0.037 eV a copy on average over 69 counts (11% of their mean change with coverage), and 0.23 at worst.", "In 54 random cases with no spin in the narrower cells, VASP's r²SCAN+rVV10 gave the changes in a copy's mean energy with coverage within 0.011 eV of this program's on average (2.4% of their mean size), and 0.05 eV at worst."], "search": "At each count the learned potential PET-MAD began 64 to 80 relaxations, of ordered and random arrangements and of changes to the lowest. Another learned potential also ranked the lowest, with short anneals. DFT relaxed up to 4 of each count, and a lower one may exist.", "reaction": "CH4(g) → C* + 2 H2(g)", "how_to_read": "A further copy's energy is the mean for those added since the row before. Structures have z from the clean slab's highest atom. Only the last listed copy vibrates, with everything else still, and it needn't be a typical one.", "clean_face_in_rev-vdW-DF2": {"sides_Å": [[9.95, 0.0], [-3.76, 9.21]], "repeats_of_its_smallest_cell": 3, "work_function_eV": 4.95, "highest_atoms_Å": "Si 7.22 1.83 -2.34; Si -0.66 4.90 -2.34; Si 1.40 7.97 -2.34; Si 4.32 6.01 -1.93; Si -3.57 9.08 -1.93; Si 2.26 2.94 -1.93; Zr 6.62 4.46 -1.29; Zr -1.27 7.53 -1.29; Zr 4.56 1.40 -1.29; Zr -0.40 2.49 -1.06; Zr 1.67 5.56 -1.06; Zr 3.73 8.63 -1.06; Si 3.88 4.08 -0.41; Si 5.93 7.15 -0.41; Si 1.81 1.01 -0.41; Si 7.02 1.96 0.00; Si -0.86 5.03 0.00; Si 1.20 8.10 0.00"}, "layers": [{"copies": 1, "per_nm²": 1.1, "each_further_copy_eV": {"rev-vdW-DF2": 1.34, "r²SCAN+rVV10": 1.46, "optB88-vdW": 1.3, "RPBE": 1.67, "range": "0.37 eV, 26% of their mean size (0.16 eV without RPBE)", "signs": "agree"}, "in_rev-vdW-DF2": {"copies_by_their_bonds": {"C to 2 Si and 2 Zr": 1}, "bonds_to_the_slab_Å": {"C–Si": "1.79 to 1.84", "C–Zr": "2.35"}, "mean_bader_charge_e": -2.25, "work_function_eV": 4.84, "largest_move_of_a_slab_atom_Å": 0.23, "the_last_copy's_wavenumbers_cm-1": "362 368 848", "structure_Å": "C 7.41 6.16 0.07"}}, {"copies": 4, "per_nm²": 4.4, "each_further_copy_eV": {"rev-vdW-DF2": 1.83, "r²SCAN+rVV10": 1.98, "optB88-vdW": 1.78, "RPBE": 2.2, "range": "0.42 eV, 22% of their mean size (0.20 eV without RPBE)", "signs": "agree"}, "mean_of_all_copies_eV": {"rev-vdW-DF2": 1.71, "r²SCAN+rVV10": 1.85, "optB88-vdW": 1.66, "RPBE": 2.07}, "in_rev-vdW-DF2": {"copies_by_their_bonds": {"C to 2 Si and 2 Zr": 3, "C to 3 Si and 1 Zr": 1}, "bonds_to_the_slab_Å": {"C–Si": "1.80 to 1.92", "C–Zr": "2.30 to 2.38"}, "to_the_nearest_other_copy_Å": "2.98 to 3.66", "mean_bader_charge_e": -2.29, "work_function_eV": 4.61, "largest_move_of_a_slab_atom_Å": 0.47, "the_last_copy_is_bonded": "C to 2 Si and 2 Zr", "the_last_copy's_wavenumbers_cm-1": "371 406 854", "structure_Å": "C 3.29 0.02 0.02; C 5.37 3.02 0.11; C 4.61 5.81 -0.58; C -2.47 6.16 0.11"}}, {"copies": 6, "per_nm²": 6.6, "mean_of_all_copies_eV": {"rev-vdW-DF2": 1.91, "r²SCAN+rVV10": 2.07, "optB88-vdW": 1.84, "RPBE": 2.24}, "in_rev-vdW-DF2": {"copies_by_their_bonds": {"C to 2 Si and 2 Zr": 6}, "bonds_to_the_slab_Å": {"C–Si": "1.77 to 1.96", "C–Zr": "2.21 to 2.51"}, "to_the_nearest_other_copy_Å": "2.97", "copies_under_a_slab_atom": 3, "mean_bader_charge_e": -2.17, "work_function_eV": 4.82, "largest_move_of_a_slab_atom_Å": 0.92, "the_last_copy's_wavenumbers_cm-1": "344 499 526", "structure_Å": "C 3.08 0.16 0.14; C 5.14 3.23 0.14; C 0.20 6.55 0.47; C 8.08 3.48 0.47; C 7.20 6.30 0.14; C 6.02 0.41 0.47"}}, {"copies": 8, "per_nm²": 8.7, "mean_of_all_copies_eV": {"rev-vdW-DF2": 1.92, "r²SCAN+rVV10": 2.06, "optB88-vdW": 1.85, "RPBE": 2.29}, "in_rev-vdW-DF2": {"copies_by_their_bonds": {"C to 2 Si and 2 Zr": 5, "C to 2 Si and 3 Zr": 1, "C to 3 Si and 2 Zr": 1, "C to 3 Si and 1 Zr": 1}, "bonds_to_the_slab_Å": {"C–Si": "1.76 to 1.94", "C–Zr": "2.18 to 2.58"}, "to_the_nearest_other_copy_Å": "2.80 to 3.04", "copies_under_a_slab_atom": 4, "mean_bader_charge_e": -2.32, "work_function_eV": 4.53, "largest_move_of_a_slab_atom_Å": 1.12, "the_last_copy_is_bonded": "C to 3 Si and 1 Zr", "the_last_copy's_wavenumbers_cm-1": "306 638 733", "structure_Å": "C 3.36 -0.40 0.33; C 5.00 3.25 0.11; C -0.33 5.15 -0.50; C 7.92 3.12 0.54; C 7.11 6.10 0.30; C 6.16 0.48 0.50; C 2.14 2.29 -0.37; C 6.68 8.89 -0.50"}}, {"copies": 10, "per_nm²": 10.9, "mean_of_all_copies_eV": {"rev-vdW-DF2": 1.96, "r²SCAN+rVV10": 2.09, "optB88-vdW": 1.9, "RPBE": 2.33}, "in_rev-vdW-DF2": {"copies_by_their_bonds": {"C to 2 Si and 2 Zr": 5, "C to 3 Si and 2 Zr": 2, "C to 2 Si and 3 Zr": 2, "C to 2 Si and 4 Zr": 1}, "bonds_to_the_slab_Å": {"C–Si": "1.74 to 1.92", "C–Zr": "2.23 to 2.73"}, "to_the_nearest_other_copy_Å": "2.57 to 3.04", "copies_under_a_slab_atom": 6, "mean_bader_charge_e": -2.34, "work_function_eV": 4.41, "largest_move_of_a_slab_atom_Å": 1.22, "the_last_copy_is_bonded": "C to 2 Si and 3 Zr", "the_last_copy's_wavenumbers_cm-1": "374 466 729", "structure_Å": "C -0.16 6.24 0.36; C 5.14 2.67 0.56; C 7.14 1.67 -0.72; C 1.98 2.94 -0.29; C -1.76 3.53 0.70; C 3.14 0.06 0.19; C 4.03 5.19 -0.41; C 6.83 6.14 0.38; C 1.90 8.06 -0.58; C 0.25 0.25 -0.48"}}, {"copies": 11, "per_nm²": 12.0, "mean_of_all_copies_eV": {"rev-vdW-DF2": 2.12, "r²SCAN+rVV10": 2.26, "optB88-vdW": 2.05, "RPBE": 2.48}, "in_rev-vdW-DF2": {"copies_by_their_bonds": {"C to 2 Si and 2 Zr": 5, "C to 2 Si and 3 Zr": 2, "C to 3 Si and 2 Zr": 2, "C to 2 Si and 4 Zr": 1, "C to 1 Si and 1 Zr": 1}, "bonds_to_the_slab_Å": {"C–Si": "1.74 to 1.91", "C–Zr": "2.04 to 2.77"}, "to_the_nearest_other_copy_Å": "2.61 to 3.13", "copies_under_a_slab_atom": 5, "mean_bader_charge_e": -2.29, "work_function_eV": 4.78, "largest_move_of_a_slab_atom_Å": 1.43, "the_last_copy_is_bonded": "C to 3 Si and 2 Zr", "the_last_copy's_wavenumbers_cm-1": "291 629 771", "structure_Å": "C 6.98 6.17 0.26; C 1.90 8.10 -0.64; C 0.50 0.32 -0.54; C 7.24 1.64 -0.70; C 5.24 2.79 0.52; C 3.27 0.13 0.32; C -0.01 6.28 0.46; C 8.30 3.57 0.71; C 2.12 3.03 -0.30; C 4.46 7.94 1.21; C 4.20 5.37 -0.41"}}], "denser_layers": "With 12 copies PET-MAD's relaxations left no such layer: two copies came within bonding distance (64 starts). DFT didn't try that count. So the last row is where the search ended, and a real layer may saturate before or after it.", "unevenness": "In rev-vdW-DF2 these counts lie above patches of a thinner and a denser layer: 6 (0.38 eV a cell). Either the copies gather into islands, or the denser layer rebuilds the face, or the cell or the search missed a lower arrangement.", "whether_the_methods_agree_on_further_copies": {"margin_eV": 0.05, "on_each_member's_sign": {"agree": 2, "disagree": 0}, "on_each_pair's_order": {"agree": 1, "disagree": 0}}, "doubts": ["Some of these results are doubtful; see the notes after them."], "notes_on_the_results": {"doubts": ["With 6, 8, 10, 11 in the cell, atoms of the slab move by up to 1.4 Å, which the listed structures don't show. So those energies include a lifting of atoms or a rebuilding of the face, which wasn't searched for itself. They can lie several eV a cell above the lowest, so no further copy's energy is listed between such a row and the next."]}, "run_times": ["a search for a fragment's layers with the learned potential PET-MAD (66 atoms): 1,030 s on 16 vCPUs (AMD EPYC).", "anneals by molecular dynamics, and relaxations with a learned potential, and not DFT, 6 runs (55 to 65 atoms): 33 to 103 s each on one shared H100.", "relaxations with a learned potential, and not DFT, 6 runs (55 to 65 atoms): 1 to 2 s each on one shared H100.", "rev-vdW-DF2 relaxation of a slab in our DFT code, 21 runs (54 to 65 atoms): 18 to 149 s each on 16 vCPUs (AMD EPYC, Intel Xeon).", "rev-vdW-DF2 single point on a slab in our DFT code, with a search for lower electronic states, 8 runs (54 to 65 atoms): 11 to 317 s each on 16 vCPUs (AMD EPYC, Intel Xeon).", "r²SCAN+rVV10 single point on a slab in our DFT code, with a search for lower electronic states, 7 runs (54 to 65 atoms): 35 to 140 s each on 16 vCPUs (AMD EPYC, Intel Xeon).", "optB88-vdW single point on a slab in our DFT code, with a search for lower electronic states, 7 runs (54 to 65 atoms): 16 to 50 s each on 16 vCPUs (AMD EPYC, Intel Xeon).", "RPBE single point on a slab in our DFT code, with a search for lower electronic states, 7 runs (54 to 65 atoms): 12 to 33 s each on 16 vCPUs (AMD EPYC, Intel Xeon).", "rev-vdW-DF2 force constants of an adsorbate by finite differences in our DFT code, 6 runs (55 to 65 atoms): 35 to 105 s each on 16 vCPUs (AMD EPYC, Intel Xeon)."]}